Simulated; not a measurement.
{"formula": "Ba(OH)Br·2H2O", "space_group": "P4/nmm", "property": "relaxed structure and formation energy", "method": {"name": "r²SCAN+rVV10", "program": "dft", "known_error": "On layered crystals in our tests, it missed measured formation enthalpies by 0.08 eV per atom and volumes by 1.9% on average. Its competing phases and elements may have used any of our builds. Put on one zero, their energies agreed within 0.13 meV per atom in nine of ten, but about one magnetic run in fifty ended in another state."}, "notes": ["A learned potential took the relaxation's first steps, and DFT finished it. No distortion of lower symmetry was looked for, except any that an order of spins or orbitals brings, so the crystal may be unstable against one.", "The hull is built from a list of measured and predicted phases of these elements, in the same method. Most of those were relaxed by a learned potential and then loosely by DFT, which in a few left the potential's cell as it was.", "The formation energy leaves out zero-point energy, which matters with so much hydrogen.", "A label such as O1 counts that element's sites, in the structure's order.", "The formation energy is relative to bcc Ba, O₂ molecules, H₂ molecules and solid Br₂.", "Our list of phases has no other structure of this formula, so none was compared.", "The gap in r²SCAN+rVV10 is typically 20 to 30% too narrow, by our tests."], "values": {"formation_energy_eV_per_atom": -1.563, "energy_above_hull_meV_per_atom": 0, "cohesive_energy_eV_per_atom": 3.96, "band_gap_eV": 5.42, "gap_is_direct": true, "least_direct_gap_eV": 5.42, "density_g_per_cm3": 3.75, "volume_Å3_per_atom": 11.97, "magnetic_order": "none", "dimensions_of_bonding": 2, "is_polar": false, "nearest_neighbours_Å": {"O–H": 0.96, "Ba–O": 2.78, "Ba–Br": 3.37}, "neighbours": {"Ba": "4 O at 2.78 Å and 5 Br (1 at 3.37 and 4 at 3.40 Å)", "O1": "1 H at 0.96 Å", "O2": "2 H at 1.01 Å (108° apart) and 2 Ba at 2.78 Å (Ba–O–Ba 110°)", "H1": "1 O at 0.96 Å, facing 4 O at 2.84 Å (O–H···O 127°, beyond van der Waals contact)", "H2": "1 O at 1.01 Å, facing 1 O at 1.60 Å (O–H···O 168°)", "Br": "5 Ba (1 at 3.37 and 4 at 3.40 Å)"}, "lowest_mixture_of_other_formulas": [{"formula": "Ba(OH)2·3H2O", "space_group": "Pnma", "share_of_atoms": 0.56, "formation_energy_eV_per_atom": -1.419, "structure_is_from": "the Materials Project"}, {"formula": "BaBr2·2H2O", "space_group": "C2/c", "share_of_atoms": 0.36, "formation_energy_eV_per_atom": -1.593, "structure_is_from": "the Materials Project"}, {"formula": "Ba(OH)Br", "space_group": "Pnma", "share_of_atoms": 0.08, "formation_energy_eV_per_atom": -2.241, "structure_is_from": "the Materials Project"}], "energy_above_that_mixture_meV_per_atom": -15}, "measured": ["Measured at an unlisted temperature: a = 4.557 Å and c = 11.718 Å (Acta Crystallographica C 47, 483, 1991; COD 2020268). That crystal had deuterium in place of hydrogen. The relaxed volume is 1.6% smaller. In the measured cell, the relaxed fractional coordinates put every atom within 0.11 Å of its measured place.", "Measured: volume 12.17 Å³/atom (diffraction)."], "structure": {"origin_choice": 2, "cell": {"a": 4.551, "c": 11.561}, "sites": [["Ba", "2c", 0.25, 0.25, 0.1933], ["O", "2c", 0.25, 0.25, 0.5614], ["O", "4f", 0.75, 0.25, 0.331], ["H", "2c", 0.25, 0.25, 0.4783], ["H", "8i", 0.25, 0.5707, 0.6178], ["Br", "2c", 0.25, 0.25, 0.9015]], "relaxed_in": "r²SCAN+rVV10", "before_relaxation": {"source": "a measured one, of the deuterated compound, from the Crystallography Open Database", "space_group": "P4/nmm", "origin_choice": 2, "cell": {"a": 4.557, "c": 11.718}, "sites": [["Ba", "2c", 0.25, 0.25, 0.1895], ["O", "2c", 0.25, 0.25, 0.5685], ["O", "4f", 0.75, 0.25, 0.3238], ["H", "2c", 0.25, 0.25, 0.4873], ["H", "8i", 0.25, 0.5729, 0.6267], ["Br", "2c", 0.25, 0.25, 0.9053]]}}, "notes_on_the_results": {"notes": ["Through its 4 O and 5 Br, Ba shares faces with 4 Ba, edges with 4 Ba, and corners with 4 Ba.", "The strongest bonds, judged by their lengths, form layers and separate OH groups, and the shortest contact between those is O–H at 1.60 Å. Between atoms other than H it is O–O at 2.59 Å.", "No moments survive from a start with parallel spins.", "The band gap is direct, at Γ. The valence bands are as high at a point near k = (0.12, 0.08, 0.5), to within 0.01 eV. Here k is in the reciprocal axes of the conventional cell."]}, "run_times": {"relaxation_and_ground_state": ["r²SCAN+rVV10 single point (20 atoms, 36 k-points, spin-polarised): 11 s on 4 vCPUs (AMD EPYC).", "r²SCAN+rVV10 relaxation (20 atoms, 36 k-points, 8 steps): 18 s on 4 vCPUs (AMD EPYC).", "r²SCAN+rVV10 relaxation (20 atoms, 192 k-points, 2 steps): 7 s on 16 vCPUs (AMD EPYC).", "r²SCAN+rVV10 single point with band energies (20 atoms, 36 k-points, bands at 40 k-points): 7 s on 16 vCPUs (AMD EPYC).", "r²SCAN+rVV10 single point with band energies (20 atoms, 36 k-points, bands at 16 k-points): 9 s on 4 vCPUs (AMD EPYC).", "Together these used 6.3 vCPU-minutes."]}}